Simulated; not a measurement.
{"fragment": "Al", "formula": "Al", "covered_by": "O*, 22 in the cell, or 20.5 a nm²", "face": "RuAl(100)", "about": "Part of a network of reactions for the thermal atomic layer deposition of RuAl on itself. The slab was cut from the crystal at rev-vdW-DF2's lattice (a = 2.993 Å), and is 8.8 Å thick, with its lowest 57% of atoms held and Al outermost. In rev-vdW-DF2 it had the lowest surface energy of 8 endings of 5 low-index faces that aren't polar, each in its smallest cell, at chemical potentials midway between those of the film's equilibria with its two neighbouring solids. In rev-vdW-DF2's tests of this slab with Cl, CO and an adatom, a finer k-mesh than the energies' moved an energy of adsorption by up to 0.02 eV (0.9%), a wider cell (where the site was the same) by 0.02 eV (0.9%), and more held layers by 0.02 eV (1.2%), where the percentages are of those energies' mean size.", "method": "Plane-wave PAW DFT in our DFT code. rev-vdW-DF2 made the structures and vibrations, from starts that learned potentials proposed, and r²SCAN+rVV10, optB88-vdW and RPBE are single points on those structures. optB88-vdW is close kin to rev-vdW-DF2, so their agreement shows little. RPBE has no dispersion, so it binds large fragments too weakly, to the slab and to each other. A star marks what is adsorbed. Energies are electronic, with no zero-point energy unless they say so. PET-MAD ran with D3 dispersion. The slab is Al48Ru36, with its lowest 48 atoms held, in a cell of 1.07 nm² by 25 Å, with a dipole correction. Its k-mesh is 2×2 shifted for structures and 3×3 for energies, which are extrapolated from a Gaussian smearing of 0.2 eV. Each energy had a search for lower electronic states. rev-vdW-DF2's also tested for a magnet, and the other methods have spin only where it found one. In a bond or a structure the slab's atoms are marked (s) and the layer's (l), and z is from the slab's highest atom under the layer alone. Atoms count as bonded within 1.22 times the sum of their covalent radii plus 0.1 Å, and hollows of different stacking aren't told apart. Wavenumbers are with the slab held still, so by the reduced mass the stretch of a bond to one of its atoms is too low, by up to about half where that atom is much the lighter. The layer is held still too, so the stretch of a heavy atom's bond to one of its light atoms can be several times too low. The layer's copies are spectators, and whatever the equation names is added to them. Every structure has that same count, which stay whole on the slab but are arranged anew, and its energy is taken against the layer alone, as its own search arranged it, which needn't be the lowest way. What is added can squeeze the spectators into the rest of a small cell, which can cost more than on a wide face at this coverage. Only a metal atom that is added, bare or in a complex, may bond to spectators, and not if one of its ligands is their like. Any other bond to one counts as another species, and so as another step. Whether such a layer would form, or last at a process's temperature, isn't tested here.", "the_layer_alone_in_rev-vdW-DF2": {"copies_by_their_bonds": {"O to 2 Al and 2 Ru": 10, "O to 2 Al": 8, "O to 3 Al": 3, "O to 3 Al and 1 Ru": 1}, "copies_under_a_slab_atom": 10, "it_rebuilds_the_face": "It moves atoms of the slab by up to about 1.5 Å."}, "known_errors": ["Against 9 binding energies of H, O and small molecules on Ru, Rh and Ir, derived from measurements, the mean absolute error was 0.33 eV (29% of the mean size) in rev-vdW-DF2, 0.49 (43%) in r²SCAN+rVV10, 0.33 (29%) in optB88-vdW and 0.29 (25%) in RPBE. In rev-vdW-DF2, all of them were too strong. RPBE's error is mostly that of NH₃ and two alkanes, which it binds too weakly or not at all. In rev-vdW-DF2, 7 differences between them of over 0.2 eV (0.61 on average) were 25% off, and 100% had the right sign. So rev-vdW-DF2 missed our pass mark (0.2 eV and 25%, with differences under 50% off and 85% right in sign). Trends between faces are barely tested. No measured case had a halogen, a precursor or a large ligand, or was on Mo or a compound.", "That check is of clean faces. Among spectators only two values were checked, water's binding among O on Ru and CO's barrier to burning among O on Rh (with 0.44 of a layer, against the measured 0.5), and the mean absolute error was 0.18 eV (20% of the mean size) in rev-vdW-DF2, 0.33 (37%) in r²SCAN+rVV10, 0.18 (21%) in optB88-vdW and 0.27 (30%) in RPBE. These are too few for a pass.", "A lower arrangement may exist. A fragment that is no step's reactant has seldom had such a start.", "Of 161 random states and tops on covered faces, a search twice as long from another seed found one lower by over 0.1 eV for 29 (18%), by 1.12 eV at most, and only a higher one for 25. It found one for 1 of the 2 that had none.", "In 14 random cases with no spin in the narrower cells, VASP's r²SCAN+rVV10 gave the saddles' heights over their two ends within 0.008 eV of this program's on average (1.0% of their mean size), and 0.04 eV at worst."], "search": "The learned potential PET-MAD relaxed 68 starts, and then 32 changes to the lowest. Some were set aside, as two spectators came within bonding distance (44 starts); one of the slab's atoms left its site (8 starts); a spectator rose out of contact with the slab (1 start). Another learned potential relaxed the lowest again. DFT relaxed 3 of the proposed structures.", "reaction": "Al(solid) → Al*", "its_energy_eV": {"covered": {"rev-vdW-DF2": -2.67, "r²SCAN+rVV10": -2.95, "optB88-vdW": -2.75, "RPBE": -2.4, "range": "0.55 eV, 20% of their mean size (0.28 eV without RPBE)", "signs": "agree"}, "clean": {"rev-vdW-DF2": 0.77, "r²SCAN+rVV10": 1.05, "optB88-vdW": 0.68, "RPBE": 0.73}}, "rise_from_the_clean_face_eV": {"rev-vdW-DF2": -3.44, "r²SCAN+rVV10": -4.0, "optB88-vdW": -3.43, "RPBE": -3.13, "range": "0.87 eV, 25% of their mean size (0.57 eV without RPBE)", "signs": "agree"}, "in_rev-vdW-DF2": {"bonded": "Al to 2 Al; Al to a spectator's O (×4)", "bonded_on_the_clean_face": "Al to 4 Al", "bonds_to_the_slab_Å": {"Al1–Al(s)": [2.48, 2.5]}, "bader_charge_e": 2.46, "work_function_eV": {"the_layer_alone": 6.69, "with_it": 5.43}, "wavenumbers_cm-1": "388 403 513", "to_the_nearest_spectators_Å": ["Al1–O(l) 1.80", "Al1–O(l) 1.80", "Al1–O(l) 1.88", "Al1–O(l) 1.88"], "structure_Å": "Al1 0.00 0.00 0.91; Al(s) -1.27 0.66 -1.12; Al(s) 1.40 -0.71 -1.04; O(l) -0.46 1.63 0.32; O(l) 0.47 -1.63 0.29; O(l) 1.80 0.38 0.49; O(l) -1.76 -0.43 0.37"}, "doubts": ["Some of these results are doubtful; see the notes after them."], "notes_on_the_results": {"doubts": ["Al*, with the layer, moves an atom of the slab by about 1.47 Å, so it doesn't simply lie on the face as that was cut.", "In rev-vdW-DF2 2 of 3 starts of Al* didn't stay as they were. The lowest of those moved an atom of the surface by 2.4 Å, 0.63 eV below the given state, which may be short-lived."]}, "run_times": ["a search for a fragment's layers with the learned potential PET-MAD (109 atoms): 3,048 s on 16 vCPUs (AMD EPYC).", "anneals by molecular dynamics, and relaxations with a learned potential, and not DFT (106 atoms): 99 s on one shared H100.", "relaxations with a learned potential, and not DFT, 2 runs (106 to 107 atoms): 2 s each on one shared H100.", "rev-vdW-DF2 relaxation of a slab in our DFT code, 8 runs (106 to 107 atoms): 50 to 754 s each on 16 vCPUs (AMD EPYC, Intel Xeon).", "rev-vdW-DF2 single point on a slab in our DFT code, with a search for lower electronic states, 3 runs (106 to 107 atoms): 62 to 265 s each on 16 vCPUs (AMD EPYC, Intel Xeon).", "a search for a fragment's poses with the learned potential PET-MAD (85 atoms): 56 s on 16 vCPUs (AMD EPYC).", "a search for a fragment's poses among spectators with the learned potential PET-MAD (107 atoms): 1,022 s on 16 vCPUs (Intel Xeon).", "r²SCAN+rVV10 single point on a slab in our DFT code, with a search for lower electronic states, 2 runs (106 to 107 atoms): 94 to 197 s each on 16 vCPUs (AMD EPYC, Intel Xeon).", "optB88-vdW single point on a slab in our DFT code, with a search for lower electronic states, 2 runs (106 to 107 atoms): 41 to 42 s each on 16 vCPUs (AMD EPYC).", "RPBE single point on a slab in our DFT code, with a search for lower electronic states, 2 runs (106 to 107 atoms): 29 to 39 s each on 16 vCPUs (AMD EPYC).", "rev-vdW-DF2 force constants of an adsorbate by finite differences in our DFT code (107 atoms): 84 s on 16 vCPUs (AMD EPYC)."]}